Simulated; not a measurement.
{"formula": "K4W2OCl10", "space_group": "I4/mmm", "property": "magnetocrystalline anisotropy and orbital moments", "method": {"name": "r²SCAN with spin–orbit coupling", "program": "dft", "known_error": "Our tests hardly cover such a crystal, and so don't give its error."}, "notes": ["With 4d and 5d ions we have set three insulators against measurements, whose sizes are uncertain by a factor of two or three. For SrRu₂O₆ and NaOsO₃ r²SCAN gave the measured easy axis, but a smaller size, by up to about five times, or fifteen with canting left out. For (NH₄)₂ReF₆, with rubidium standing in for its ammonium, it gave about twice the size that a powder's susceptibility suggests, and the other sign.", "The finest k-mesh has 36 points, with a smearing of 0.05 eV.", "The anisotropy is for 0 K, and includes the dipolar energy.", "An element's sites are numbered as they come in the structure.", "The remaining notes are on the crystal's structure and ground state.", "The magnetic orders were compared without spin–orbit coupling, which is strong on W, and can change which is lowest.", "r²SCAN+U+rVV10 can choose the wrong magnetic order, or give one to a crystal that really has none."], "caution": "Some of these results are doubtful; see the notes after them.", "values": {"anisotropy_constant_MJ_per_m3": -3.5, "anisotropy_energy_meV_per_magnetic_atom": -4.8, "easy_plane_at_right_angles_to": "c", "direction_is_clear_of_the_known_error": null}, "structure": {"cell": {"a": 7.071, "c": 17.477}, "sites": [["K", "4c", 0, 0.5, 0], ["K", "4d", 0, 0.5, 0.25], ["W", "4e", 0, 0, 0.1072], ["O", "2a", 0, 0, 0], ["Cl", "4e", 0, 0, 0.2453], ["Cl", "16m", 0.2429, 0.2429, 0.1127]], "relaxed_in": "r²SCAN+U+rVV10 (U = 3 eV on W)", "starting_structure": "a measured one from the Crystallography Open Database"}, "ground_state": {"method": "r²SCAN+U+rVV10", "program": "dft", "energy_above_hull_meV_per_atom": 0, "magnetic_order": "antiferromagnetic"}, "notes_on_the_results": {"notes": ["In the calculated order, spins are parallel out to 3.75 Å, and opposed in 3/4 of the W–W pairs at 7.07 Å and in all at 8.00 Å. The real crystal's pattern can be another.", "These values may be far off, even in sign, since it is an insulator whose W has 1 of one spin's d orbitals, and none of the other's, over 80% full.", "The anisotropy is from self-consistent runs with spin–orbit coupling, since second variation fails for it. In r²SCAN, without the coupling, the spin moments within atomic spheres are W ±0.77, O ±0.14, Cl2 ±0.03 μB. This calculation leaves out the U, so its moments and gap differ from the ground state's. Without spin–orbit coupling, and on a rough k-mesh, the gap is about 1.4 eV. With the coupling, the narrowest in the self-consistent runs is 1.13 eV.", "The spins come out lying in the plane at right angles to c. Along c they cost 4.77 meV per magnetic atom more, so K = −3.50 MJ/m³. Within the plane, [1 −1 0] is easier than [110] by 0.06 meV per magnetic atom. The order has less symmetry than the crystal, and this is for the domain whose spins are reversed by the shortest step along [1 −1 1] and kept by that along [111].", "No orbital moments are given, since they come from second variation, which fails for this crystal.", "The remaining notes are on the crystal's structure and ground state.", "The ground state's band edges weren't searched for again with spin–orbit coupling, so its gap with that may be too wide.", "The gap in r²SCAN+U+rVV10 may be too narrow, but a U on Mo or W can also open a gap in a crystal that is really a metal."]}, "run_times": {"this_property": ["r²SCAN single point with force-theorem magnetic anisotropy, stopped by an error (34 atoms, 3×3×3 k-mesh, spin-polarised): 1.9 min on 16 vCPUs (AMD EPYC).", "r²SCAN single point (34 atoms, 3×3×3 k-mesh, spin-polarised): 51 s on 16 vCPUs (AMD EPYC).", "pymatgen, Ewald sums of magnetic dipoles: 2 s on 4 vCPUs (Intel Xeon).", "r²SCAN+SOC single point, 6 runs (34 atoms): from 3.2 min (3×3×3 k-mesh) to 5.0 min (36 k-points) on 16 vCPUs (AMD EPYC), summing to 24 min.", "Together these used 7.2 vCPU-hours."]}}